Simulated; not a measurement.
{"formula": "CaTa2O6", "space_group": "P4_2/mnm", "property": "band gap under pressure", "method": {"name": "r²SCAN, from cells of slightly less and more volume with the shape and atoms relaxed, at 0 K", "program": "dft", "known_error": "In our tests of r²SCAN on nine mostly stiff crystals without moments, the gap's dE/d ln V was on average 1.0 eV from the measured one and its dE/dP 7 meV per GPa, though a soft crystal's error per GPa can be many times that."}, "notes": ["The slopes leave out spin–orbit coupling, which can change them.", "The remaining notes are on the crystal's structure and ground state.", "In a wide-gap oxide of Ti, V, Nb, Ta, Mo or W, the gap in r²SCAN is typically 0 to 15% below the measured edge of absorption, by our tests."], "structure": {"cell": {"a": 4.864, "c": 9.561}, "sites": [["Ca", "2a", 0, 0, 0], ["Ta", "4e", 0, 0, 0.3327], ["O", "4f", 0.3246, 0.3246, 0], ["O", "8j", 0.2874, 0.2874, 0.3084]], "relaxed_in": "r²SCAN", "starting_structure": "a guess, made by putting other elements into another crystal's structure, and relaxing or resizing it with learned potentials"}, "values": {"gap_slope_with_pressure_meV_per_GPa": 23.5, "gap_slope_with_log_volume_eV": -4.46, "least_direct_gap_slope_with_log_volume_eV": -4.46, "hydrostatic_bulk_modulus_GPa": 189}, "ground_state": {"method": "r²SCAN", "program": "dft", "energy_above_hull_meV_per_atom": 75, "band_gap_eV": 3.14, "band_gap_with_spin_orbit_eV": 3.14, "magnetic_order": "none"}, "notes_on_the_results": {"notes": ["With 2% less and more volume (steps of 0.02 in ln V), and the shape and atoms relaxed, the pressure changes by +3.96 and −3.62 GPa, which is a bulk modulus of 189 GPa. Each 1% of volume changes a by 0.38% and c by 0.24%.", "The r²SCAN gap changes by +90 meV when squeezed and by −89 meV when stretched, so dE/d ln V is −4.46 eV and dE/dP is 23.5 meV per GPa.", "The gap stays direct, so the least direct gap has nearly the same slope.", "The remaining notes are on the crystal's structure and ground state.", "The crystal lies 75 meV per atom above another structure of this formula, a measured one (COD 9012587) in space group Pnma."]}, "run_times": {"this_property": ["r²SCAN relaxation in a fixed cell, 5 runs (18 atoms, 192 k-points): from 6 s (1 step) to 18 s (5 steps) on 16 vCPUs (AMD EPYC), summing to 58 s.", "r²SCAN single point with band energies, 3 runs (18 atoms, 75 k-points): from 13 s (bands at 22 k-points) to 15 s (bands at 30 k-points) on 4 vCPUs (AMD EPYC), summing to 42 s.", "Together these used 18 vCPU-minutes."]}}